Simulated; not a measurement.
{"formula": "LaGeI", "space_group": "P-3m1", "property": "relaxed structure and formation energy", "method": {"name": "r²SCAN+rVV10", "program": "dft", "known_error": "On layered crystals in our tests, it missed measured formation enthalpies by 0.08 eV per atom and volumes by 1.9% on average. Its competing phases and elements may have used one too. Put on one zero, their energies agreed within 0.13 meV per atom in nine of ten, but about one magnetic run in fifty ended in another state."}, "notes": ["A learned potential took the relaxation's first steps, and DFT finished it. No distortion of lower symmetry was looked for, except any that an order of spins or orbitals brings, so the crystal may be unstable against one.", "The values with spin–orbit coupling rest on a further run, with no atom moved. All the others leave it out.", "The hull is built from a list of measured and predicted phases of these elements, in the same method. Most of those were relaxed by a learned potential and then loosely by DFT, which in a few left the potential's cell as it was.", "The states at the Fermi level are averaged over about 0.1 eV.", "The formation energy is relative to double hcp La, diamond Ge and solid I₂.", "Our list of phases has no other structure of this formula, so none was compared."], "structure": {"cell": {"a": 4.39, "c": 11.65}, "sites": [["La", "2c", 0, 0, 0.1751], ["Ge", "2d", "1/3", "2/3", 0.0103], ["I", "2d", "1/3", "2/3", 0.6444]], "relaxed_in": "r²SCAN+rVV10", "before_relaxation": {"source": "a calculated one from the Materials Project", "space_group": "P-3m1", "cell": {"a": 4.406, "c": 11.921}, "sites": [["La", "2c", 0, 0, 0.172], ["Ge", "2d", "1/3", "2/3", 0.0092], ["I", "2d", "1/3", "2/3", 0.6504]]}}, "values": {"formation_energy_eV_per_atom": -1.288, "energy_above_hull_meV_per_atom": 9, "cohesive_energy_eV_per_atom": 4.54, "band_gap_eV": 0.0, "states_at_fermi_level_per_eV_per_atom": 0.36, "unenhanced_sommerfeld_coefficient_mJ_per_K2_per_mol_of_atoms": 0.86, "density_g_per_cm3": 5.78, "volume_Å3_per_atom": 32.4, "magnetic_order": "none", "formation_energy_with_spin_orbit_eV_per_atom": -1.282, "band_gap_with_spin_orbit_eV": 0.0, "states_at_fermi_level_with_spin_orbit_per_eV_per_atom": 0.36, "dimensions_of_bonding": 2, "is_polar": false, "nearest_neighbours_Å": {"Ge–Ge": 2.55, "La–Ge": 3.18, "La–I": 3.29}, "neighbours": {"La": "6 Ge (3 at 3.18 and 3 at 3.33 Å) and 3 I at 3.29 Å", "Ge": "3 Ge at 2.55 Å and 6 La (3 at 3.18 and 3 at 3.33 Å)", "I": "3 La at 3.29 Å [ILa₃ trigonal pyramid]"}, "lowest_mixture_of_other_formulas": [{"formula": "La3Ge5", "space_group": "Fdd2", "share_of_atoms": 0.356, "formation_energy_eV_per_atom": -0.875, "structure_is_from": "the Materials Project"}, {"formula": "LaI3", "space_group": "Cmcm", "share_of_atoms": 0.356, "formation_energy_eV_per_atom": -1.773, "structure_is_from": "the Materials Project"}, {"formula": "La5Ge5I3", "space_group": "C2/m", "share_of_atoms": 0.289, "formation_energy_eV_per_atom": -1.231, "structure_is_by_analogy": true}], "energy_above_that_mixture_meV_per_atom": 9}, "notes_on_the_results": {"notes": ["The strongest bonds, judged by their lengths, form layers, and the shortest contact between those is I–I at 4.21 Å.", "The relaxed crystal is itself among the listed phases, one from the Materials Project, and the Materials Project or the COD lists a sample in its space group.", "No lower state came from starting with parallel spins."]}, "run_times": {"relaxation_and_ground_state": ["r²SCAN+rVV10 single point, 4 runs (6 atoms): from 8 s (192 k-points, light settings) to 14 s (192 k-points, spin-polarised, light settings) on 4 vCPUs (AMD EPYC), summing to 45 s.", "r²SCAN+rVV10 relaxation, 2 runs (6 atoms): 9 s (243 k-points, 7 steps) and 13 s (605 k-points, 6 steps) on 16 vCPUs (AMD EPYC).", "r²SCAN+rVV10 single point with band energies (6 atoms, 243 k-points, bands at 139 k-points): 9 s on 16 vCPUs (AMD EPYC).", "r²SCAN+rVV10 single point with density of states (6 atoms, 144 k-points, 1,152-point k-mesh for the density of states): 7 s on 16 vCPUs (AMD EPYC).", "r²SCAN+rVV10+SOC single point with density of states (6 atoms, 144 k-points, 1,152-point k-mesh for the density of states): 15 s on 16 vCPUs (AMD EPYC).", "Together these used 17 vCPU-minutes."]}}